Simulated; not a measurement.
{"formula": "TaB2", "space_group": "P6/mmm", "property": "dilute substitutional solute", "of": {"solute": "Si"}, "method": {"name": "r²SCAN supercell, relaxed in a fixed cell and corrected for its strain", "program": "dft", "known_error": "In pure non-magnetic metals, plain r²SCAN missed 22 measured heats of solution by 0.13 eV on average and up to 0.5, 32 changes of volume by 0.6 Å³ and up to 3.8, with transition metals' the worst, and 18 bindings with a vacancy by 0.07 eV and up to 0.2, and all three heats at saturation were 0.3 to 0.7 eV too high; no compound was checked."}, "notes": ["One atom of Si took the place of one of B or Ta in a supercell of 81 atoms that repeats every 9.3 Å, and the atoms were relaxed in the fixed cell. Each of two unlike sites was calculated.", "No site between the atoms was calculated. Each relaxation kept its starting symmetry, so a lower form with less would have been missed. Zero-point motion and the entropy of vibrations are left out.", "Only the kinds of vacancy beside the solute were calculated, and the host's commonest may be another.", "The values leave out spin–orbit coupling."], "caution": "Some of these results are doubtful; see the notes after them.", "values": {"replaces": "B", "heat_of_solution_from_its_element_eV": 3.22, "chemical_potential_of_the_replaced_atom_for_that_heat_from_its_element_eV": -0.46, "heat_of_solution_at_saturation_eV": 3.25, "change_of_volume_Å3_per_solute_atom": 8.8, "strongest_binding_with_a_neighbouring_vacancy_eV": 1.21, "that_vacancy_is_of": "B"}, "structure": {"cell": {"a": 3.09, "c": 3.306}, "sites": [["Ta", "1a", 0, 0, 0], ["B", "2d", "1/3", "2/3", 0.5]], "relaxed_in": "r²SCAN", "starting_structure": "a measured one from the Crystallography Open Database"}, "ground_state": {"method": "r²SCAN", "program": "dft", "energy_above_hull_meV_per_atom": 65, "magnetic_order": "none"}, "notes_on_the_results": {"notes": ["Its heat of solution on B is 3.22 eV, counted from Si (space group Fd-3m). That is for the growth of the host that favours the solute most, with a chemical potential, counted from the element at 0 K, of −0.46 eV for B, in equilibrium with solid Ta₃B₄ from the Materials Project. It would be 3.27 eV on Ta, in the growth that favours each. At saturation the heat on B is 3.25 eV, with chemical potentials, counted from the elements at 0 K, of −0.03 eV for Si and −0.46 eV for B, in equilibrium with solid TaSi₂ from the Materials Project. The higher that is, the less dissolves. The host lies 65 meV per atom above its competing phases, which set the chemical potentials. Its own atoms' are on average that much higher, and one element's may be several times that, which would shift the heats.", "Relaxing moves the nearest atoms: 3 B by 0.15 Å outwards on average. By the cell's stress and the host's bulk modulus, each atom of Si would swell the crystal by 8.8 Å³, or 96% of a mean atom's volume. For the fixed cell's strain, 0.07 eV has been taken off its energy there. For so large a misfit, larger cells changed the heats by up to 0.2 eV in our tests. No moment was put on the solute.", "Its binding energy with a vacancy of B at 1.78 Å is 1.21 eV, so they attract. There the Si, which is on B, moves 0.34 Å towards the empty site, which is 19% of the way. That is counted from the solute and the vacancy in cells of their own, with every cell corrected for its strain."]}, "run_times": {"this_property": ["Choice of a supercell: 3 s on 16 vCPUs (AMD EPYC).", "r²SCAN single point, 3 runs (3 atoms, 7,938 k-points): 9 to 10 s each on 4 vCPUs, summing to 29 s.", "r²SCAN single point, 8 runs: from 25 s (81 atoms, 3×3×3 k-mesh, spin-polarised) to 3.6 min (80 atoms, 294 k-points) on 16 vCPUs (AMD EPYC), summing to 11 min.", "r²SCAN relaxation in a fixed cell, 8 runs (3×3×3 k-mesh): from 20 s (81 atoms, 5 steps) to 52 s (80 atoms, 6 steps) on 16 vCPUs (AMD EPYC), summing to 4.2 min.", "Together these used 4.1 vCPU-hours.", "Its runs, timed or not, include those on the perfect crystal, but not any shared ones behind its elements' energies and its competing phases."]}}